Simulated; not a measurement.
{"formula": "Na2Ba6Si4O15", "space_group": "P2_1/c", "property": "relaxed structure and formation energy", "method": {"name": "r²SCAN", "program": "dft", "known_error": "On oxides and halides in our tests, it missed measured formation enthalpies by 0.07 eV per atom and volumes by 1% on average. Its competing phases and elements may have used any of our builds. Put on one zero, their energies agreed within 0.13 meV per atom in nine of ten, but about one magnetic run in fifty ended in another state."}, "notes": ["A learned potential took the relaxation's first steps, and DFT finished it. No distortion of lower symmetry was looked for, except any that an order of spins or orbitals brings, so the crystal may be unstable against one.", "The hull is built from a list of measured and predicted phases of these elements, in the same method. Most of those were relaxed by a learned potential and then loosely by DFT, which in a few left the potential's cell as it was.", "A label such as Ba1 counts that element's sites, in the structure's order.", "The formation energy is relative to bcc Na, bcc Ba, diamond Si and O₂ molecules.", "Our list of phases has no other structure of this formula, so none was compared.", "The gap in r²SCAN is typically 20 to 30% too narrow, by our tests."], "structure": {"cell": {"a": 9.537, "b": 7.864, "c": 11.515, "beta": 107.63}, "sites": [["Na", "4e", 0.3216, 0.2484, 0.3308], ["Ba", "4e", 0.0027, 0.505, 0.7748], ["Ba", "4e", 0.3326, 0.5213, 0.5836], ["Ba", "4e", 0.341, 0.0051, 0.5857], ["Si", "4e", 0.0363, 0.2098, 0.0096], ["Si", "4e", 0.3786, 0.7441, 0.3446], ["O", "2a", 0, 0, 0], ["O", "4e", 0.1182, 0.6914, 0.0264], ["O", "4e", 0.133, 0.2458, 0.9187], ["O", "4e", 0.1369, 0.2427, 0.1483], ["O", "4e", 0.2825, 0.5695, 0.3245], ["O", "4e", 0.2898, 0.5756, 0.8177], ["O", "4e", 0.487, 0.747, 0.487], ["O", "4e", 0.4869, 0.7369, 0.2564]], "relaxed_in": "r²SCAN", "before_relaxation": {"source": "a calculated one from the Materials Project", "space_group": "P2_1/c", "cell": {"a": 9.569, "b": 7.898, "c": 11.528, "beta": 107.58}, "sites": [["Na", "4e", 0.3215, 0.25, 0.3311], ["Ba", "4e", 0.0021, 0.5028, 0.7754], ["Ba", "4e", 0.3329, 0.5205, 0.5842], ["Ba", "4e", 0.3415, 0.0047, 0.5856], ["Si", "4e", 0.0372, 0.2089, 0.0098], ["Si", "4e", 0.3797, 0.7439, 0.3451], ["O", "2a", 0, 0, 0], ["O", "4e", 0.1161, 0.6911, 0.0275], ["O", "4e", 0.1355, 0.2438, 0.92], ["O", "4e", 0.1364, 0.2413, 0.1489], ["O", "4e", 0.2849, 0.569, 0.3248], ["O", "4e", 0.2901, 0.5768, 0.8186], ["O", "4e", 0.4875, 0.7473, 0.4875], ["O", "4e", 0.4881, 0.738, 0.2571]]}}, "values": {"formation_energy_eV_per_atom": -3.111, "energy_above_hull_meV_per_atom": 0, "cohesive_energy_eV_per_atom": 5.91, "band_gap_eV": 4.94, "gap_is_direct": false, "least_direct_gap_eV": 5.04, "density_g_per_cm3": 4.93, "volume_Å3_per_atom": 15.24, "magnetic_order": "none", "dimensions_of_bonding": 3, "is_polar": false, "nearest_neighbours_Å": {"Si–O": 1.6, "Na–O": 2.3, "Ba–O": 2.55}, "neighbours": {"Na": "6 O at 2.30 to 2.56 Å [NaO₆ octahedron, uneven bonds, angles 82 to 99°]", "Ba1 and Ba3": "9 O at 2.55 to 3.25 Å [more O from 3.40 Å]", "Ba2": "10 O at 2.75 to 3.07 Å [1 more O at 3.57 Å]", "Si1 and Si2": "4 O at 1.60 to 1.68 Å [SiO₄ tetrahedron, angles 106 to 118°]", "O1": "2 Si at 1.68 Å (180° apart) and 4 Ba (2 at 3.03 and 2 at 3.16 Å)", "O2": "1 Si at 1.60 Å and 4 Ba (1 at 2.55 and 3 at 2.98 to 3.25 Å)", "O3, O4, O7 and O8": "1 Si at 1.62 to 1.65 Å, 1 Na at 2.30 to 2.34 Å and 4 Ba at 2.68 to 3.07 Å", "O5 and O6": "1 Si at 1.63 Å, 1 Na at 2.55 to 2.56 Å and 3 Ba at 2.68 to 3.04 Å"}, "shortest_distances_of_other_pairs_Å": {"Ba–Si": 3.22, "Si–Si": 3.37, "Na–Ba": 3.46, "Ba–Ba": 3.81, "Na–Si": 3.88}, "lowest_mixture_of_other_formulas": [{"formula": "Ba2SiO4", "space_group": "Pnma", "share_of_atoms": 0.778, "formation_energy_eV_per_atom": -3.263, "structure_is_from": "the Materials Project"}, {"formula": "Na2SiO3", "space_group": "Cmc2_1", "share_of_atoms": 0.222, "formation_energy_eV_per_atom": -2.555, "structure_is_from": "the Materials Project"}], "energy_above_that_mixture_meV_per_atom": -5}, "notes_on_the_results": {"notes": ["Through its 6 O, Na shares faces with 6 Ba, edges with 2 Ba, and corners with 6 Si. Through its 9 O, Ba1 shares faces with 2 Na and 4 Ba, edges with 3 Ba and 4 Si, and corners with 7 Ba and 2 Si. Through its 10 O, Ba2 shares faces with 2 Na, 4 Ba and 1 Si, edges with 1 Na, 2 Ba and 4 Si, and corners with 11 Ba. Through its 9 O, Ba3 shares faces with 2 Na and 4 Ba, edges with 1 Na, 2 Ba and 4 Si, and corners with 8 Ba and 1 Si. Through its 4 O, Si1 shares a face with 1 Ba, edges with 6 Ba, and corners with 2 Na, 1 Ba and 1 Si (Si–O–Si 180°). Through its 4 O, Si2 shares edges with 6 Ba, and corners with 4 Na and 2 Ba.", "The relaxed crystal is itself among the listed phases, one from the Materials Project, and the Materials Project or the COD lists a sample in its space group.", "No moments survive from a start with parallel spins.", "The band gap is indirect, from the zone-boundary point k = (0.5, 0, 0) to Γ. The least direct gap lies at Γ. Here k is in the reciprocal axes of the conventional cell."]}, "run_times": {"relaxation_and_ground_state": ["The learned potential PET-MAD, first guess at the structure, which DFT may not use (54 atoms): 23 s on 4 vCPUs (AMD EPYC).", "r²SCAN single point (54 atoms, 12 k-points, spin-polarised): 24 s on 16 vCPUs (AMD EPYC).", "r²SCAN single point (54 atoms, 48 k-points): 3 s on one H100 GPU.", "r²SCAN relaxation (54 atoms, 12 k-points, 5 steps): 29 s on 4 vCPUs (AMD EPYC 9R45).", "r²SCAN single point with band energies, 2 runs (54 atoms, 12 k-points): 15 s (bands at 10 k-points) and 58 s (bands at 60 k-points) on 16 vCPUs (AMD EPYC).", "Together these used 29 vCPU-minutes and 3 s of an H100."]}}